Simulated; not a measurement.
{"formula": "BaLaAuSeS2", "space_group": "Cmcm", "property": "spin–orbit splittings at the band edges", "method": {"name": "r²SCAN with spin–orbit coupling", "program": "dft", "known_error": "In our tests on 11 semiconductors with no atom heavier than tellurium, r²SCAN's split-off energies were typically 5% under the measured ones (in Carrier and Wei, arXiv:cond-mat/0403409), while its gaps are usually too narrow, and its spin splittings have had only one test against measurement (Sakano et al., arXiv:1205.3005)."}, "notes": ["The bands, and so the gap, were made self-consistent with spin–orbit coupling, with no atom moved.", "The crystal has an inversion, which with time reversal keeps every level twofold, so no band's spins are split.", "Coordinates of k are in the reciprocal axes of the conventional cell.", "The remaining notes are on the crystal's structure and ground state.", "The gap in r²SCAN+rVV10 is typically 20 to 30% too narrow, by our tests."], "values": {"r²SCAN_gap_without_the_coupling_eV": 2.0, "r²SCAN_gap_with_the_coupling_eV": 1.97, "valence_top_at": "Γ", "conduction_bottom_at": "near k = (0, 0.75, 0)", "valence_spin_splitting_meV": 0, "valence_spin_splitting_coefficient_α_eV_Å": 0, "conduction_spin_splitting_meV": 0, "conduction_spin_splitting_coefficient_α_eV_Å": 0}, "structure": {"cell": {"a": 4.231, "b": 13.939, "c": 10.941}, "sites": [["Ba", "4c", 0, 0.2414, 0.25], ["La", "4a", 0, 0, 0], ["Au", "4c", 0, 0.5334, 0.25], ["Se", "4c", 0, 0.9139, 0.25], ["S", "8f", 0, 0.3636, 0.5637]], "relaxed_in": "r²SCAN+rVV10", "starting_structure": "a calculated one from the Open Quantum Materials Database"}, "ground_state": {"method": "r²SCAN+rVV10", "program": "dft", "energy_above_hull_meV_per_atom": 44, "magnetic_order": "none"}, "notes_on_the_results": {"notes": ["Without the coupling, the valence edge at Γ has three levels within 233 meV. With it, the second pair of levels there lies 94 meV lower than the first, and the third 237 meV lower. The closest fit to one threefold level has a split-off energy of 38 meV. That doesn't count as a value, since unrelated levels can fit so small an energy by chance.", "Without the coupling, the conduction edge isn't a threefold level that lies clear of the other bands, so it gets no split-off energy."]}, "run_times": {"this_property": ["r²SCAN single point, 2 runs (12 atoms): 14 s (48 k-points) and 22 s (144 k-points) on 4 vCPUs (AMD EPYC).", "r²SCAN single point with band energies (12 atoms, 48 k-points, bands at 52 k-points): 9 s on 16 vCPUs (AMD EPYC).", "r²SCAN single point with band energies, 2 runs (12 atoms, 48 k-points, bands at 8 k-points): 10 to 19 s each on 4 vCPUs (AMD EPYC).", "r²SCAN+SOC single point with band energies (12 atoms, 48 k-points, with a search for the band edges over many further k-points): 22 s on 16 vCPUs (AMD EPYC).", "Together these used 13 vCPU-minutes."]}}